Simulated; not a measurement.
{"formula": "MgHg2Se3", "space_group": "Imm2", "property": "orbital make-up of the electronic states", "method": {"name": "r²SCAN+rVV10, with Löwdin's projections of the states", "program": "our DFT code", "known_error": "In our tests on 61 crystals, our DFT code and VASP agreed within 0.05 eV on a centre and 1 point on a share nine times in ten, but another choice of orbitals often changes a share by 10 to 60% of itself, and typically moves a centre by 0.1 eV, or by 0.3 for an early metal's d and 0.7 for a metal's p."}, "notes": ["Our DFT code projects the states on free atoms' orbitals, made orthogonal by Löwdin's method, and our own script averages over energy, so counts and shares are approximate.", "A shell's centre is the mean energy of the middle 80% of its filled states, over all its element's atoms, and its marks are the means around their 10% and 90% points. Its count includes its share of the bonds, so a formally empty shell has one too.", "Energies are from the valence-band top, and states are counted down to −17 eV. A shell may have gaps between its marks, so its centre is a mean and needn't be a level. Weight in a distant band can pull a mark far out, and the centre too.", "The shares of the highest filled and the lowest empty state are means over any states that are degenerate with them. Those within 0.3 eV can differ, since a flatter band nearby can outweigh that state.", "These states are calculated without spin–orbit coupling, which would split Hg 5d and Se 4p."], "caution": "Some of these results are doubtful; see the notes after them.", "structure": {"cell": {"a": 4.312, "b": 12.858, "c": 6.047}, "sites": [["Mg", "2a", 0, 0, 0], ["Hg", "4d", 0, 0.3346, 0.0052], ["Se", "2b", 0, 0.5, 0.271], ["Se", "4d", 0, 0.162, 0.2475]], "relaxed_in": "r²SCAN+rVV10", "starting_structure": "a calculated one from the Alexandria database"}, "values": {"filled_shells": {"Hg 5d": {"electrons_per_atom": 10.0, "centre_eV": -6.36, "lower_mark_eV": -6.7, "upper_mark_eV": -5.1}, "Se 4p": {"electrons_per_atom": 5.1, "centre_eV": -2.2, "lower_mark_eV": -5.4, "upper_mark_eV": -0.7}}, "shares_within_0.3_eV_of_the_valence_band_top_percent": {"Se 4p": 87, "Hg 5d": 10, "the rest": 3}, "shares_within_0.3_eV_of_the_conduction_band_bottom_percent": {"Se 4p": 23, "Hg 5d": 1, "the rest": 76}, "shares_of_the_highest_filled_state_percent": {"Se 4p": 88, "Hg 5d": 11, "the rest": 2}, "shares_of_the_lowest_empty_state_percent": {"Se 4p": 10, "the rest": 90}}, "ground_state": {"method": "r²SCAN+rVV10", "program": "our DFT code", "energy_above_hull_meV_per_atom": 36, "magnetic_order": "none"}, "notes_on_the_results": {"notes": ["At the conduction-band bottom the band is so light that few k-points lie near it, so the shares within 0.3 eV of it may be off by 10 points.", "The rest of the states lies in shells that aren't named, such as most elements' outer s, or in no orbital, as between the atoms. At the conduction-band bottom it is so large that the named shells are a poor description. Most metals' empty p shells aren't projected on, so their neighbours' counts and shares take in part of that weight.", "The remaining notes are on the crystal's structure and ground state.", "In r²SCAN+rVV10, a gap as narrow as this crystal's is often half the real one, or less."]}, "run_times": {"this_property": ["Our DFT code, r²SCAN+rVV10 single point with density of states (6 atoms, 7×7×7 k-mesh, 14×14×14 k-mesh for the density of states): 23 s on 16 vCPUs (AMD EPYC)."]}}